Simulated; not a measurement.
{"formula": "CeCr(PO4)2", "space_group": "P-3", "property": "effective masses", "method": {"name": "r²SCAN+U without spin–orbit coupling or phonons, as the bare bands' conductivity masses, averaged over each edge's carriers at 300 K", "program": "The DFT code and BoltzTraP2 26.3.1"}, "notes": ["A carrier's mass is the harmonic mean over directions.", "The distance to the next band is the least at one k-point, among the states within 0.1 eV of the edge.", "A density-of-states mass is that of one band with both spins which would hold as many carriers.", "The moments are held in their order, which a real crystal may have lost at 300 K. Another order, even of nearly the same energy, can halve or double a heavy mass.", "Values are capped at 50 mₑ. A heavier mass is only rough, and the interpolation's noise can make it far too light.", "These masses can depend strongly on the U, and with the same U two codes differed by a quarter in one of our tests. Real carriers in such a crystal may hop as small polarons, which are left out.", "Coordinates of k are in the reciprocal axes of the conventional cell.", "The remaining notes are on the crystal's structure and ground state.", "In our tests on oxides, the gap in r²SCAN with a U missed measured ones by 0.5 eV on average, and was about as often too wide as too narrow.", "r²SCAN+U can choose the wrong magnetic order, or give one to a crystal that really has none."], "caution": "Some of these results are doubtful; see the notes after them.", "values": {"electron_mass_mₑ": "over 50", "electron_masses_by_direction_mₑ": {"in the ab plane": "over 50", "along c": "over 50"}, "electron_density_of_states_mass_mₑ": 46, "effective_density_of_conduction_states_at_300_K_per_cm3": 7.9e+21, "conduction_bottom_at": "near k = (0.19, 0.19, 0.44)", "distance_to_the_next_conduction_band_of_its_spin_eV": 0.03, "distance_to_the_conduction_bottom_of_the_other_spin_eV": 0.73, "hole_mass_mₑ": "over 50", "hole_masses_by_direction_mₑ": {"in the ab plane": "over 50", "along c": "over 50"}, "hole_density_of_states_mass_mₑ": 33, "effective_density_of_valence_states_at_300_K_per_cm3": 4.7e+21, "valence_top_at": "Γ", "distance_to_the_next_valence_band_of_its_spin_eV": 1.86, "distance_to_the_valence_top_of_the_other_spin_eV": 1.05}, "structure": {"cell": {"a": 4.889, "c": 6.862}, "sites": [["Ce", "1a", 0, 0, 0], ["Cr", "1b", 0, 0, 0.5], ["P", "2d", "1/3", "2/3", 0.2496], ["O", "2d", "1/3", "2/3", 0.0262], ["O", "6g", 0.0769, 0.3367, 0.3152]], "relaxed_in": "r²SCAN+U (U = 1 eV on Ce and 1 eV on Cr)", "starting_structure": "a calculated one from the Alexandria database"}, "ground_state": {"method": "r²SCAN+U", "program": "dft", "energy_above_hull_meV_per_atom": 31, "magnetic_order": "ferrimagnetic", "kind_of_order_is_decided_in_this_method": false}, "notes_on_the_results": {"notes": ["The conduction band comes within 0.02 eV of its bottom at A too.", "Electrons, whose edge lies at a point near k = (0.19, 0.19, 0.44): 1800 mₑ in the ab plane and 740 along c, with a harmonic mean of 1200. Their band comes within 0.02 eV of that edge at A, where the gap counts as direct. Their density-of-states mass, that of one band with both spins which would hold as many carriers as all their valleys do, is 46.2 mₑ. At the edge's own wavevector, the next band of its spin lies 0.05 eV higher. Among the states within 0.1 eV of the edge, that vertical distance falls to about 0.03 eV. The other spin's edge lies about 0.73 eV higher.", "The valence band comes within 0.02 eV of its top at A too.", "Holes, whose edge lies at Γ: 760 mₑ in the ab plane and 500 along c, with a harmonic mean of 650. Their band comes within 0.02 eV of that edge at A, where the gap counts as direct. Their density-of-states mass, that of one band with both spins which would hold as many carriers as all their valleys do, is 32.9 mₑ. At the edge's own wavevector, the next band of its spin lies 1.99 eV lower. Among the states within 0.1 eV of the edge, that vertical distance falls to about 1.86 eV. The other spin's edge lies about 1.05 eV lower.", "HSE06 puts the conduction bottom near k = (0.33, 0.08, 0.33), so the electrons' masses may differ from these.", "The gap of these bands, 2.00 eV, is well under HSE06's, 4.72, but HSE06 can overstate the gaps of such compounds, so either may be the nearer.", "The conduction band may be cerium's 4f, which r²SCAN misplaces.", "The remaining notes are on the crystal's structure and ground state.", "The magnetic order is undecided, since the lowest states are too close to rank with confidence."], "on_the_method": {"known_error": "We have no test on magnets or on bands as narrow as its electrons' and holes', whose masses depend strongly on the functional and the U, and whose real carriers often hop as small polarons."}}, "run_times": {"this_property": ["r²SCAN+U single point with band energies, 5 runs (12 atoms, 288 k-points, spin-polarised): from 14 s (bands at 1 k-point) to 43 s (bands at 68 k-points) on 16 vCPUs, summing to 2.2 min.", "BoltzTraP2, band interpolation and Boltzmann transport (12 atoms, 4 bands, 68 irreducible k-points): 4 s on 4 vCPUs (AMD EPYC).", "Together these used 35 vCPU-minutes."]}}